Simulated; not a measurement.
{"formula": "Lu5Si3", "space_group": "P6_3/mcm", "property": "relaxed structure and ground state", "method": {"name": "LAK", "program": "VASP 6.6.1", "in_general": "The crystal is relaxed with density functional theory in VASP, a plane-wave PAW code, using LAK, a meta-GGA functional, with spin. DFT starts from a learned potential's guess (PET-MAD or PET-OMat) where that lies near the starting structure, and from the starting structure too where the guess goes far. A few collinear magnetic orders are tried wherever a moment survives, and the relaxation keeps the starting symmetry unless such an order lowers it. All this is at 0 K, for perfectly ordered crystals, without zero-point energy, spin–orbit coupling, a Hubbard U or long-range dispersion forces. VASP gives the energies, forces and stresses, and our own optimiser moves the atoms and the cell, with the stress corrected for the finite cutoff."}, "values": {"volume_Å3_per_atom": 22.65, "density_g_per_cm3": 8.79, "formation_energy_eV_per_atom": -0.687, "band_gap_eV": 0.0, "magnetic_order": "none"}, "structure": {"cell": {"a": 8.237, "c": 6.168}, "sites": [["Lu", "4d", "1/3", "2/3", 0], ["Lu", "6g", 0.2421, 0, 0.25], ["Si", "6g", 0.6052, 0, 0.25]], "relaxed_in": "LAK", "starting_structure": "a measured one from the Crystallography Open Database", "before_relaxation": {"space_group": "P6_3/mcm", "cell": {"a": 8.2, "c": 6.142}, "sites": [["Lu", "4d", "1/3", "2/3", 0], ["Lu", "6g", 0.2412, 0, 0.25], ["Si", "6g", 0.6045, 0, 0.25]]}}, "measured": ["Measured at an unlisted temperature: a = 8.200 Å and c = 6.142 Å (Zeitschrift für Naturforschung B 59, 969, 2004; COD 7222809). The relaxed volume is 1.3% larger. In the measured cell, the relaxed fractional coordinates put every atom within 0.01 Å of its measured place."], "notes_on_the_results": {"notes": ["Relaxed Lu₅Si₃: space group P6_3/mcm, 16 atoms in the primitive cell, 22.65 Å³ per atom, 8.79 g/cm³", "Neighbours: Lu1 has 6 Si at 2.96 Å and 8 Lu (2 at 3.08 and 6 at 3.54 Å). Lu2 has 5 Si (2 at 2.84, 1 at 2.99 and 2 at 3.33 Å) and 10 Lu (2 at 3.45, 4 at 3.54 and 4 at 3.67 Å). Si has 9 Lu at 2.84 to 3.33 Å. The shortest Si–Si distance is 3.54 Å.", "Formation energy: −0.687 eV per atom, from hcp Lu (space group P6_3/mmc, ferromagnetic in LAK, unlike the real metal) and Si (space group Fd-3m).", "Magnetism: no moments. No lower state came from starting with parallel spins.", "Band gap (LAK): none, so it is a metal. The density of states at the Fermi level, averaged over about 0.1 eV, is 0.47 per eV per atom."]}, "run_times": {"this_calculation": ["The learned potential PET-MAD, first guess at the structure, which DFT may not use (16 atoms): 11 s on 4 vCPUs (AMD EPYC).", "VASP, LAK single point, 2 runs (16 atoms, light settings): 7.5 min (80 k-points) and 13 min (3×3×3 k-mesh, spin-polarised) on 4 vCPUs (AMD EPYC).", "VASP, LAK single point, 2 runs (16 atoms): 4.6 min (175 k-points) and 5.4 min (80 k-points, spin-polarised, light settings) on 16 vCPUs (Intel Xeon).", "The learned potential PET-OMat, finite-difference Hessian to precondition DFT's relaxation (16 atoms): 10 s on 4 vCPUs (AMD EPYC).", "VASP, LAK relaxation (16 atoms, 80 k-points, 4 steps): 16 min on 16 vCPUs (Intel Xeon).", "VASP, LAK single point with band energies (16 atoms, 175 k-points, bands at 64 k-points): 19 min on 16 vCPUs (Intel Xeon).", "Together these used 13 vCPU-hours."]}}